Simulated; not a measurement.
{"material": "amorphous Ge₀.₇Ti₀.₃O₂ on 4H-SiC", "family": "amorphous insulators on GaN and silicon carbide", "design": {"channel": "4H-SiC", "host": "Ge", "guest": "Ti", "share": 0.3, "nitrogen": 0}, "what": "one periodic stack of amorphous Ge₀.₇Ti₀.₃O₂ and 4H-SiC(0001), with two interfaces", "formula": "Ti10C120Ge24H24O80Si120", "method": "Quenched from the melt with the learned potential PET-MAD, and partly relaxed in r²SCAN with the channel's inner planes held. The barriers use this stack's line-up, HSE06 edges for the channel, and dielectric-dependent PBE0 edges for the vibrating glass. The channel is two mirrored halves, whose backs are capped with hydrogen and face each other across a gap.", "check_against_measurements": {"summary": "Barriers for holes were compared with 18 photoemission values from three groups, mostly of simple oxides on GaN. A change of insulator within one group's values was 0.63 eV off, against 1.03 eV for predicting no change, but among the metal oxides alone it was hardly better than predicting no change. Barriers for electrons failed the same check (1.6 eV off, no better than no change), and oxynitrides, the interface's own dipole and the other properties are unchecked.", "properties": {"barrier for holes": {"bar": "missed, with an error in a change of 0.63 eV, where 0.5 was allowed and predicting no change gives 1.03", "least_change_taken_as_resolved": "0.65 eV"}}, "failed": {"barrier for electrons": "an error in a change of 1.63 eV, against a bar of 0.50 and 1.60 for predicting no change"}}, "known_limit": "Against 12 measured cases on GaN and SiC, ten of this method's conduction edges were within about 0.8 eV, as often high as low. MgO's was about 3 eV too low, and that of an oxide of Al and Ti 1.5 eV too high. So a change in the barrier for electrons between insulators was no better than predicting none.", "caveats": ["By our own rule, a cell is partly crystallised if its cations' strongest Bragg peak is over half a perfect crystal's. Glassy ones have 0.15 to 0.4 of it, and some lie between.", "The hybrid's gaps of these glasses can miss those of real films by about 2 eV either way. Silica's is 9.9 eV against a measured 8.9 (Afanas'ev and Stesmans, 2000), and MgO's barriers on GaN are 2.3 eV for holes and 0.1 for electrons, against a measured 1.2 and 2.8 (Supardan and colleagues, 2019)."], "quench_ps": 13.8, "partly_crystallised": false, "strongest_bragg_peak_of_the_cations": 0.214, "barriers_ev": {"electrons": 0.383, "holes": 3.289}, "r2scan_gap_at_one_k_point_ev": 0.945, "largest_force_left_ev_angstrom": 0.098, "structure_from_learned_potential": {"lattice_angstrom": [[9.228, 5.328, 0.0], [-9.228, 5.328, 0.0], [0.0, 0.0, 45.48]], "sites_fractional": [["Si", 0.9988, 0.5049, 0.6017], ["Si", 0.1636, 0.8339, 0.6018], ["Si", 0.9996, 0.9995, 0.6029], ["Si", 0.1597, 0.3301, 0.6053], ["Si", 0.3356, 0.6695, 0.6036], ["Si", 0.3402, 0.1712, 0.6047], ["Si", 0.5013, 0.5076, 0.6042], ["Si", 0.6705, 0.8386, 0.6024], ["Si", 0.4955, 0.9971, 0.6028], ["Si", 0.6676, 0.3395, 0.6009], ["Si", 0.8342, 0.67, 0.6015], ["Si", 0.8322, 0.173, 0.6034], ["C", 0.169, 0.6693, 0.5888], ["C", 0.3317, 0.0017, 0.5891], ["C", 0.1693, 0.1684, 0.5908], ["C", 0.3293, 0.4987, 0.5906], ["C", 0.5015, 0.8343, 0.5886], ["C", 0.5001, 0.3393, 0.5893], ["C", 0.668, 0.6704, 0.5886], ["C", 0.8354, 0.0065, 0.5891], ["C", 0.6631, 0.1669, 0.5892], ["C", 0.8339, 0.5043, 0.5872], ["C", 0.9999, 0.8349, 0.5877], ["C", 0.9995, 0.3367, 0.5891], ["Si", 0.1674, 0.667, 0.5473], ["Si", 0.3328, 0.0005, 0.5475], ["Si", 0.1676, 0.1673, 0.5483], ["Si", 0.3321, 0.4993, 0.5483], ["Si", 0.5002, 0.8334, 0.5474], ["Si", 0.4995, 0.3346, 0.5477], ["Si", 0.6667, 0.667, 0.5473], ["Si", 0.8336, 0.0013, 0.5476], ["Si", 0.666, 0.1661, 0.5475], ["Si", 0.8334, 0.5008, 0.5466], ["Si", 0.0, 0.8336, 0.5469], ["Si", 0.0002, 0.3338, 0.5476], ["C", 0.1667, 0.5, 0.5335], ["C", 0.3333, 0.8333, 0.5335], ["C", 0.1667, 1.0, 0.5335], ["C", 0.3333, 0.3333, 0.5335], ["C", 0.5, 0.6667, 0.5335], ["C", 0.5, 0.1667, 0.5335], ["C", 0.6667, 0.5, 0.5335], ["C", 0.8333, 0.8333, 0.5335], ["C", 0.6667, 1.0, 0.5335], ["C", 0.8333, 0.3333, 0.5335], ["C", 0.0, 0.6667, 0.5335], ["C", 0.0, 0.1667, 0.5335], ["Si", 0.1667, 0.5, 0.4918], ["Si", 0.3333, 0.8333, 0.4918], ["Si", 0.1667, 1.0, 0.4918], ["Si", 0.3333, 0.3333, 0.4918], ["Si", 0.5, 0.6667, 0.4918], ["Si", 0.5, 0.1667, 0.4918], ["Si", 0.6667, 0.5, 0.4918], ["Si", 0.8333, 0.8333, 0.4918], ["Si", 0.6667, 1.0, 0.4918], ["Si", 0.8333, 0.3333, 0.4918], ["Si", 0.0, 0.6667, 0.4918], ["Si", 0.0, 0.1667, 0.4918], ["C", 0.1667, 0.6667, 0.478], ["C", 0.3333, 0.0, 0.478], ["C", 0.1667, 0.1667, 0.478], ["C", 0.3333, 0.5, 0.478], ["C", 0.5, 0.8333, 0.478], ["C", 0.5, 0.3333, 0.478], ["C", 0.6667, 0.6667, 0.478], ["C", 0.8333, 0.0, 0.478], ["C", 0.6667, 0.1667, 0.478], ["C", 0.8333, 0.5, 0.478], ["C", 0.0, 0.8333, 0.478], ["C", 0.0, 0.3333, 0.478], ["Si", 0.1667, 0.6667, 0.4365], ["Si", 0.3333, 0.0, 0.4365], ["Si", 0.1667, 0.1667, 0.4365], ["Si", 0.3333, 0.5, 0.4365], ["Si", 0.5, 0.8333, 0.4365], ["Si", 0.5, 0.3333, 0.4365], ["Si", 0.6667, 0.6667, 0.4365], ["Si", 0.8333, 0.0, 0.4365], ["Si", 0.6667, 0.1667, 0.4365], ["Si", 0.8333, 0.5, 0.4365], ["Si", 0.0, 0.8333, 0.4365], ["Si", 0.0, 0.3333, 0.4365], ["C", 1.0, 0.5, 0.4228], ["C", 0.1667, 0.8333, 0.4228], ["C", 0.0, 0.0, 0.4228], ["C", 0.1667, 0.3333, 0.4228], ["C", 0.3333, 0.6667, 0.4228], ["C", 0.3333, 0.1667, 0.4228], ["C", 0.5, 0.5, 0.4228], ["C", 0.6667, 0.8333, 0.4228], ["C", 0.5, 1.0, 0.4228], ["C", 0.6667, 0.3333, 0.4228], ["C", 0.8333, 0.6667, 0.4228], ["C", 0.8333, 0.1667, 0.4228], ["Si", 1.0, 0.5, 0.3811], ["Si", 0.1667, 0.8333, 0.3811], ["Si", 0.0, 0.0, 0.3811], ["Si", 0.1667, 0.3333, 0.3811], ["Si", 0.3333, 0.6667, 0.3811], ["Si", 0.3333, 0.1667, 0.3811], ["Si", 0.5, 0.5, 0.3811], ["Si", 0.6667, 0.8333, 0.3811], ["Si", 0.5, 1.0, 0.3811], ["Si", 0.6667, 0.3333, 0.3811], ["Si", 0.8333, 0.6667, 0.3811], ["Si", 0.8333, 0.1667, 0.3811], ["C", 0.1667, 0.6667, 0.3672], ["C", 0.3333, 0.0, 0.3672], ["C", 0.1667, 0.1667, 0.3672], ["C", 0.3333, 0.5, 0.3672], ["C", 0.5, 0.8333, 0.3672], ["C", 0.5, 0.3333, 0.3672], ["C", 0.6667, 0.6667, 0.3672], ["C", 0.8333, 0.0, 0.3672], ["C", 0.6667, 0.1667, 0.3672], ["C", 0.8333, 0.5, 0.3672], ["C", 0.0, 0.8333, 0.3672], ["C", 0.0, 0.3333, 0.3672], ["H", 0.1667, 0.6667, 0.3437], ["H", 0.3333, 0.0, 0.3437], ["H", 0.1667, 0.1667, 0.3437], ["H", 0.3333, 0.5, 0.3437], ["H", 0.5, 0.8333, 0.3437], ["H", 0.5, 0.3333, 0.3437], ["H", 0.6667, 0.6667, 0.3437], ["H", 0.8333, 0.0, 0.3437], ["H", 0.6667, 0.1667, 0.3437], ["H", 0.8333, 0.5, 0.3437], ["H", 0.0, 0.8333, 0.3437], ["H", 0.0, 0.3333, 0.3437], ["Si", 0.0032, 0.5048, 0.0006], ["Si", 0.1668, 0.8309, 0.9985], ["Si", 0.0024, 0.0057, 0.9986], ["Si", 0.1676, 0.3346, 0.0009], ["Si", 0.3351, 0.6716, 0.0006], ["Si", 0.3273, 0.1652, 0.0006], ["Si", 0.4965, 0.5009, 0.0006], ["Si", 0.6669, 0.8355, 0.0008], ["Si", 0.5008, 0.003, 0.0009], ["Si", 0.6624, 0.3368, 0.0007], ["Si", 0.8323, 0.6652, 0.9994], ["Si", 0.8352, 0.1759, 1.0], ["C", 0.1681, 0.6688, 0.0142], ["C", 0.3316, 0.9994, 0.0132], ["C", 0.1644, 0.1678, 0.0151], ["C", 0.3325, 0.5036, 0.0139], ["C", 0.5009, 0.836, 0.0148], ["C", 0.4952, 0.3337, 0.0143], ["C", 0.6668, 0.6675, 0.0135], ["C", 0.8344, 0.0047, 0.0126], ["C", 0.666, 0.1707, 0.0138], ["C", 0.8339, 0.501, 0.014], ["C", 0.9998, 0.835, 0.0118], ["C", 0.0026, 0.3383, 0.0141], ["Si", 0.167, 0.6671, 0.0555], ["Si", 0.3326, 0.9995, 0.055], ["Si", 0.166, 0.1666, 0.0557], ["Si", 0.3331, 0.5006, 0.0555], ["Si", 0.5, 0.8336, 0.0558], ["Si", 0.4989, 0.3333, 0.0555], ["Si", 0.6669, 0.6667, 0.0552], ["Si", 0.8339, 0.0011, 0.0548], ["Si", 0.6666, 0.1674, 0.0553], ["Si", 0.8335, 0.5002, 0.0554], ["Si", 0.0002, 0.8339, 0.0544], ["Si", 0.0005, 0.3342, 0.0555], ["C", 0.1667, 0.5, 0.0691], ["C", 0.3333, 0.8333, 0.0691], ["C", 0.1667, 1.0, 0.0691], ["C", 0.3333, 0.3333, 0.0691], ["C", 0.5, 0.6667, 0.0691], ["C", 0.5, 0.1667, 0.0691], ["C", 0.6667, 0.5, 0.0691], ["C", 0.8333, 0.8333, 0.0691], ["C", 0.6667, 1.0, 0.0691], ["C", 0.8333, 0.3333, 0.0691], ["C", 0.0, 0.6667, 0.0691], ["C", 0.0, 0.1667, 0.0691], ["Si", 0.1667, 0.5, 0.1107], ["Si", 0.3333, 0.8333, 0.1107], ["Si", 0.1667, 1.0, 0.1107], ["Si", 0.3333, 0.3333, 0.1107], ["Si", 0.5, 0.6667, 0.1107], ["Si", 0.5, 0.1667, 0.1107], ["Si", 0.6667, 0.5, 0.1107], ["Si", 0.8333, 0.8333, 0.1107], ["Si", 0.6667, 1.0, 0.1107], ["Si", 0.8333, 0.3333, 0.1107], ["Si", 0.0, 0.6667, 0.1107], ["Si", 0.0, 0.1667, 0.1107], ["C", 0.1667, 0.6667, 0.1246], ["C", 0.3333, 0.0, 0.1246], ["C", 0.1667, 0.1667, 0.1246], ["C", 0.3333, 0.5, 0.1246], ["C", 0.5, 0.8333, 0.1246], ["C", 0.5, 0.3333, 0.1246], ["C", 0.6667, 0.6667, 0.1246], ["C", 0.8333, 0.0, 0.1246], ["C", 0.6667, 0.1667, 0.1246], ["C", 0.8333, 0.5, 0.1246], ["C", 0.0, 0.8333, 0.1246], ["C", 0.0, 0.3333, 0.1246], ["Si", 0.1667, 0.6667, 0.1661], ["Si", 0.3333, 0.0, 0.1661], ["Si", 0.1667, 0.1667, 0.1661], ["Si", 0.3333, 0.5, 0.1661], ["Si", 0.5, 0.8333, 0.1661], ["Si", 0.5, 0.3333, 0.1661], ["Si", 0.6667, 0.6667, 0.1661], ["Si", 0.8333, 0.0, 0.1661], ["Si", 0.6667, 0.1667, 0.1661], ["Si", 0.8333, 0.5, 0.1661], ["Si", 0.0, 0.8333, 0.1661], ["Si", 0.0, 0.3333, 0.1661], ["C", 1.0, 0.5, 0.1798], ["C", 0.1667, 0.8333, 0.1798], ["C", 0.0, 0.0, 0.1798], ["C", 0.1667, 0.3333, 0.1798], ["C", 0.3333, 0.6667, 0.1798], ["C", 0.3333, 0.1667, 0.1798], ["C", 0.5, 0.5, 0.1798], ["C", 0.6667, 0.8333, 0.1798], ["C", 0.5, 1.0, 0.1798], ["C", 0.6667, 0.3333, 0.1798], ["C", 0.8333, 0.6667, 0.1798], ["C", 0.8333, 0.1667, 0.1798], ["Si", 1.0, 0.5, 0.2214], ["Si", 0.1667, 0.8333, 0.2214], ["Si", 0.0, 0.0, 0.2214], ["Si", 0.1667, 0.3333, 0.2214], ["Si", 0.3333, 0.6667, 0.2214], ["Si", 0.3333, 0.1667, 0.2214], ["Si", 0.5, 0.5, 0.2214], ["Si", 0.6667, 0.8333, 0.2214], ["Si", 0.5, 1.0, 0.2214], ["Si", 0.6667, 0.3333, 0.2214], ["Si", 0.8333, 0.6667, 0.2214], ["Si", 0.8333, 0.1667, 0.2214], ["C", 0.1667, 0.6667, 0.2353], ["C", 0.3333, 0.0, 0.2353], ["C", 0.1667, 0.1667, 0.2353], ["C", 0.3333, 0.5, 0.2353], ["C", 0.5, 0.8333, 0.2353], ["C", 0.5, 0.3333, 0.2353], ["C", 0.6667, 0.6667, 0.2353], ["C", 0.8333, 0.0, 0.2353], ["C", 0.6667, 0.1667, 0.2353], ["C", 0.8333, 0.5, 0.2353], ["C", 0.0, 0.8333, 0.2353], ["C", 0.0, 0.3333, 0.2353], ["H", 0.1667, 0.6667, 0.2588], ["H", 0.3333, 0.0, 0.2588], ["H", 0.1667, 0.1667, 0.2588], ["H", 0.3333, 0.5, 0.2588], ["H", 0.5, 0.8333, 0.2588], ["H", 0.5, 0.3333, 0.2588], ["H", 0.6667, 0.6667, 0.2588], ["H", 0.8333, 0.0, 0.2588], ["H", 0.6667, 0.1667, 0.2588], ["H", 0.8333, 0.5, 0.2588], ["H", 0.0, 0.8333, 0.2588], ["H", 0.0, 0.3333, 0.2588], ["Ti", 0.9124, 0.3245, 0.9321], ["O", 0.844, 0.0092, 0.7656], ["O", 0.6783, 0.3518, 0.6363], ["O", 0.1737, 0.2551, 0.6971], ["Ti", 0.2124, 0.4675, 0.8883], ["O", 0.5086, 0.5371, 0.6395], ["O", 0.7654, 0.0854, 0.835], ["O", 0.3235, 0.2746, 0.7997], ["Ge", 0.7389, 0.4951, 0.9408], ["Ge", 0.1895, 0.2635, 0.7347], ["Ti", 0.7325, 0.9058, 0.8408], ["O", 0.1797, 0.1063, 0.7513], ["O", 0.8984, 0.057, 0.6838], ["Ge", 0.3249, 0.1468, 0.775], ["Ge", 0.8552, 0.662, 0.7236], ["O", 0.4822, 0.2608, 0.8755], ["O", 0.4278, 0.5467, 0.6958], ["O", 0.811, 0.1674, 0.9074], ["Ti", 0.3231, 0.844, 0.6643], ["O", 0.5504, 0.2078, 0.8186], ["O", 0.1376, 0.3139, 0.6413], ["O", 0.2847, 0.7541, 0.8075], ["O", 0.7119, 0.7967, 0.8077], ["O", 0.0528, 0.2926, 0.75], ["Ge", 0.0314, 0.5251, 0.706], ["O", 0.1884, 0.5364, 0.7221], ["O", 0.8728, 0.9648, 0.8724], ["O", 0.0188, 0.2958, 0.8655], ["O", 0.3756, 0.5579, 0.9107], ["O", 0.5068, 0.9962, 0.9648], ["O", 0.7587, 0.3071, 0.8587], ["O", 0.447, 0.7027, 0.7565], ["Ge", 0.1172, 0.6668, 0.9362], ["O", 0.8347, 0.1966, 0.6392], ["O", 0.5429, 0.8639, 0.9127], ["O", 0.2787, 0.4883, 0.8158], ["O", 0.4671, 0.9761, 0.6383], ["O", 0.1938, 0.1196, 0.8475], ["O", 0.3699, 0.387, 0.745], ["Ge", 0.1452, 0.9586, 0.8269], ["O", 0.6697, 0.5396, 0.7276], ["O", 0.8603, 0.5052, 0.6838], ["Ge", 0.3462, 0.7041, 0.7249], ["Ge", 0.3004, 0.2036, 0.882], ["O", 0.1303, 0.6833, 0.6825], ["O", 0.1737, 0.329, 0.9648], ["O", 0.827, 0.6499, 0.9633], ["Ti", 0.7889, 0.3194, 0.6627], ["O", 0.6533, 0.8327, 0.9647], ["O", 0.336, 0.2892, 0.9198], ["O", 0.0982, 0.4973, 0.9159], ["Ti", 0.5115, 0.6764, 0.6655], ["O", 0.3091, 0.8317, 0.7447], ["O", 0.9855, 0.9269, 0.8106], ["Ge", 0.461, 0.4741, 0.9277], ["O", 0.4247, 0.7857, 0.6909], ["O", 0.1505, 0.8165, 0.6382], ["O", 0.3323, 0.9905, 0.6853], ["Ge", 0.5719, 0.189, 0.856], ["O", 0.9858, 0.9815, 0.638], ["Ge", 0.2018, 0.5914, 0.8257], ["Ti", 0.8908, 0.295, 0.8357], ["O", 0.8458, 0.6816, 0.6379], ["O", 0.6772, 0.7628, 0.6879], ["O", 0.6324, 0.5225, 0.915], ["O", 0.0143, 0.4884, 0.8258], ["O", 0.5541, 0.802, 0.8565], ["O", 0.4965, 0.1846, 0.7617], ["O", 0.6772, 0.8388, 0.6384], ["Ge", 0.1419, 0.855, 0.8931], ["O", 0.5545, 0.9702, 0.7882], ["O", 0.2571, 0.6263, 0.8642], ["O", 0.0154, 0.0262, 0.9626], ["O", 0.626, 0.1929, 0.6811], ["O", 0.9829, 0.5134, 0.6372], ["O", 0.2662, 0.8005, 0.9082], ["Ge", 0.4511, 0.168, 0.6729], ["O", 0.4746, 0.0067, 0.8673], ["O", 0.8883, 0.7765, 0.7545], ["O", 0.9593, 0.5822, 0.7351], ["O", 0.3518, 0.6862, 0.6396], ["Ge", 0.9264, 0.1877, 0.776], ["O", 0.6485, 0.3474, 0.9653], ["Ti", 0.4354, 0.8312, 0.8802], ["O", 0.2865, 0.3572, 0.8671], ["Ge", 0.3971, 0.8169, 0.7761], ["O", 0.3467, 0.6911, 0.9637], ["O", 0.3046, 0.1542, 0.9653], ["O", 0.8203, 0.4174, 0.9206], ["Ge", 0.1702, 0.1783, 0.9457], ["O", 0.3647, 0.1801, 0.6404], ["Ge", 0.0339, 0.2335, 0.6735], ["Ti", 0.8422, 0.8803, 0.6677], ["O", 0.1943, 0.0353, 0.9028], ["O", 0.1679, 0.8107, 0.9628], ["Ge", 0.9302, 0.131, 0.8886], ["O", 0.0766, 0.2126, 0.9142], ["O", 0.0227, 0.2314, 0.8098], ["O", 0.4907, 0.505, 0.9649], ["O", 0.0122, 0.5153, 0.9639], ["Ge", 0.8532, 0.864, 0.7819], ["Ge", 0.4928, 0.4499, 0.7149], ["Ge", 0.6018, 0.151, 0.7872], ["O", 0.271, 0.9946, 0.7989], ["Ge", 0.5091, 0.8466, 0.9496], ["O", 0.9307, 0.7728, 0.6905], ["Ge", 0.9784, 0.6645, 0.6597], ["Ti", 0.2146, 0.3014, 0.8248], ["O", 0.9637, 0.3453, 0.6883], ["O", 0.0035, 0.7126, 0.9136], ["O", 0.4493, 0.2899, 0.6975], ["O", 0.131, 0.835, 0.8544], ["O", 0.799, 0.2475, 0.7864], ["O", 0.8459, 0.2111, 0.965]]}, "structure_after_r2scan": {"lattice_angstrom": [[9.228, 5.328, 0.0], [-9.228, 5.328, 0.0], [0.0, 0.0, 45.48]], "sites_fractional": [["Si", 0.9972, 0.5007, 0.6015], ["Si", 0.163, 0.83, 0.602], ["Si", 0.9993, 0.9969, 0.6026], ["Si", 0.1588, 0.3268, 0.6046], ["Si", 0.3347, 0.6662, 0.6028], ["Si", 0.338, 0.1663, 0.604], ["Si", 0.4993, 0.5028, 0.6034], ["Si", 0.669, 0.8352, 0.602], ["Si", 0.4938, 0.9937, 0.6028], ["Si", 0.6663, 0.3357, 0.6007], ["Si", 0.8339, 0.6674, 0.6015], ["Si", 0.8316, 0.1698, 0.6033], ["C", 0.1675, 0.6659, 0.5888], ["C", 0.3303, 0.9977, 0.5889], ["C", 0.1682, 0.1654, 0.5905], ["C", 0.3284, 0.4957, 0.5903], ["C", 0.5009, 0.8322, 0.5885], ["C", 0.4989, 0.3356, 0.5892], ["C", 0.6669, 0.6672, 0.5887], ["C", 0.8344, 0.0034, 0.5893], ["C", 0.6623, 0.1638, 0.5893], ["C", 0.8325, 0.5013, 0.5873], ["C", 0.9997, 0.8324, 0.5879], ["C", 0.9985, 0.3336, 0.589], ["Si", 0.167, 0.6664, 0.5473], ["Si", 0.3324, 0.9995, 0.5474], ["Si", 0.1673, 0.1665, 0.5481], ["Si", 0.3318, 0.4986, 0.548], ["Si", 0.5003, 0.8332, 0.5472], ["Si", 0.4994, 0.334, 0.5475], ["Si", 0.6667, 0.6664, 0.5473], ["Si", 0.8334, 0.0009, 0.5475], ["Si", 0.6657, 0.1654, 0.5475], ["Si", 0.8332, 0.5005, 0.5466], ["Si", 0.0002, 0.8333, 0.5469], ["Si", 1.0, 0.3334, 0.5475], ["C", 0.1667, 0.5, 0.5335], ["C", 0.3333, 0.8333, 0.5335], ["C", 0.1667, 1.0, 0.5335], ["C", 0.3333, 0.3333, 0.5335], ["C", 0.5, 0.6667, 0.5335], ["C", 0.5, 0.1667, 0.5335], ["C", 0.6667, 0.5, 0.5335], ["C", 0.8333, 0.8333, 0.5335], ["C", 0.6667, 1.0, 0.5335], ["C", 0.8333, 0.3333, 0.5335], ["C", 0.0, 0.6667, 0.5335], ["C", 0.0, 0.1667, 0.5335], ["Si", 0.1667, 0.5, 0.4918], ["Si", 0.3333, 0.8333, 0.4918], ["Si", 0.1667, 1.0, 0.4918], ["Si", 0.3333, 0.3333, 0.4918], ["Si", 0.5, 0.6667, 0.4918], ["Si", 0.5, 0.1667, 0.4918], ["Si", 0.6667, 0.5, 0.4918], ["Si", 0.8333, 0.8333, 0.4918], ["Si", 0.6667, 1.0, 0.4918], ["Si", 0.8333, 0.3333, 0.4918], ["Si", 0.0, 0.6667, 0.4918], ["Si", 0.0, 0.1667, 0.4918], ["C", 0.1667, 0.6667, 0.478], ["C", 0.3333, 0.0, 0.478], ["C", 0.1667, 0.1667, 0.478], ["C", 0.3333, 0.5, 0.478], ["C", 0.5, 0.8333, 0.478], ["C", 0.5, 0.3333, 0.478], ["C", 0.6667, 0.6667, 0.478], ["C", 0.8333, 0.0, 0.478], ["C", 0.6667, 0.1667, 0.478], ["C", 0.8333, 0.5, 0.478], ["C", 0.0, 0.8333, 0.478], ["C", 0.0, 0.3333, 0.478], ["Si", 0.1667, 0.6667, 0.4365], ["Si", 0.3333, 0.0, 0.4365], ["Si", 0.1667, 0.1667, 0.4365], ["Si", 0.3333, 0.5, 0.4365], ["Si", 0.5, 0.8333, 0.4365], ["Si", 0.5, 0.3333, 0.4365], ["Si", 0.6667, 0.6667, 0.4365], ["Si", 0.8333, 0.0, 0.4365], ["Si", 0.6667, 0.1667, 0.4365], ["Si", 0.8333, 0.5, 0.4365], ["Si", 0.0, 0.8333, 0.4365], ["Si", 0.0, 0.3333, 0.4365], ["C", 1.0, 0.5, 0.4228], ["C", 0.1667, 0.8333, 0.4228], ["C", 0.0, 0.0, 0.4228], ["C", 0.1667, 0.3333, 0.4228], ["C", 0.3333, 0.6667, 0.4228], ["C", 0.3333, 0.1667, 0.4228], ["C", 0.5, 0.5, 0.4228], ["C", 0.6667, 0.8333, 0.4228], ["C", 0.5, 1.0, 0.4228], ["C", 0.6667, 0.3333, 0.4228], ["C", 0.8333, 0.6667, 0.4228], ["C", 0.8333, 0.1667, 0.4228], ["Si", 1.0, 0.5, 0.3811], ["Si", 0.1667, 0.8333, 0.3811], ["Si", 0.0, 0.0, 0.3811], ["Si", 0.1667, 0.3333, 0.3811], ["Si", 0.3333, 0.6667, 0.3811], ["Si", 0.3333, 0.1667, 0.3811], ["Si", 0.5, 0.5, 0.3811], ["Si", 0.6667, 0.8333, 0.3811], ["Si", 0.5, 1.0, 0.3811], ["Si", 0.6667, 0.3333, 0.3811], ["Si", 0.8333, 0.6667, 0.3811], ["Si", 0.8333, 0.1667, 0.3811], ["C", 0.1667, 0.6667, 0.3672], ["C", 0.3333, 0.0, 0.3672], ["C", 0.1667, 0.1667, 0.3672], ["C", 0.3333, 0.5, 0.3672], ["C", 0.5, 0.8333, 0.3672], ["C", 0.5, 0.3333, 0.3672], ["C", 0.6667, 0.6667, 0.3672], ["C", 0.8333, 0.0, 0.3672], ["C", 0.6667, 0.1667, 0.3672], ["C", 0.8333, 0.5, 0.3672], ["C", 0.0, 0.8333, 0.3672], ["C", 0.0, 0.3333, 0.3672], ["H", 0.1667, 0.6667, 0.3437], ["H", 0.3333, 0.0, 0.3437], ["H", 0.1667, 0.1667, 0.3437], ["H", 0.3333, 0.5, 0.3437], ["H", 0.5, 0.8333, 0.3437], ["H", 0.5, 0.3333, 0.3437], ["H", 0.6667, 0.6667, 0.3437], ["H", 0.8333, 0.0, 0.3437], ["H", 0.6667, 0.1667, 0.3437], ["H", 0.8333, 0.5, 0.3437], ["H", 0.0, 0.8333, 0.3437], ["H", 0.0, 0.3333, 0.3437], ["Si", 0.0063, 0.5029, 0.9999], ["Si", 0.1689, 0.8337, 0.0003], ["Si", 0.002, 0.0018, 0.9992], ["Si", 0.1681, 0.3296, 0.9996], ["Si", 0.3354, 0.6694, 0.0005], ["Si", 0.3298, 0.1628, 0.0011], ["Si", 0.4975, 0.4986, 0.9995], ["Si", 0.6677, 0.833, 0.0008], ["Si", 0.5019, 0.0008, 0.0006], ["Si", 0.6642, 0.3342, 0.0002], ["Si", 0.8336, 0.6621, 0.9989], ["Si", 0.8354, 0.1724, 0.9998], ["C", 0.1688, 0.6678, 0.0141], ["C", 0.3348, 0.9991, 0.014], ["C", 0.1659, 0.1655, 0.015], ["C", 0.3325, 0.5005, 0.013], ["C", 0.5014, 0.8336, 0.0147], ["C", 0.4975, 0.3327, 0.0138], ["C", 0.6678, 0.6648, 0.0129], ["C", 0.8346, 0.0022, 0.0127], ["C", 0.6668, 0.1685, 0.0135], ["C", 0.8361, 0.4985, 0.0133], ["C", 0.9993, 0.8322, 0.0125], ["C", 0.0043, 0.336, 0.0133], ["Si", 0.1669, 0.6666, 0.0556], ["Si", 0.3336, 0.9997, 0.0555], ["Si", 0.1662, 0.1665, 0.0557], ["Si", 0.3329, 0.4999, 0.0551], ["Si", 0.5, 0.8333, 0.0557], ["Si", 0.4992, 0.3332, 0.0553], ["Si", 0.6669, 0.666, 0.055], ["Si", 0.8338, 0.0006, 0.0549], ["Si", 0.6665, 0.167, 0.0552], ["Si", 0.8341, 0.4996, 0.0551], ["Si", 0.9995, 0.8331, 0.0548], ["Si", 0.001, 0.334, 0.0552], ["C", 0.1667, 0.5, 0.0691], ["C", 0.3333, 0.8333, 0.0691], ["C", 0.1667, 1.0, 0.0691], ["C", 0.3333, 0.3333, 0.0691], ["C", 0.5, 0.6667, 0.0691], ["C", 0.5, 0.1667, 0.0691], ["C", 0.6667, 0.5, 0.0691], ["C", 0.8333, 0.8333, 0.0691], ["C", 0.6667, 1.0, 0.0691], ["C", 0.8333, 0.3333, 0.0691], ["C", 0.0, 0.6667, 0.0691], ["C", 0.0, 0.1667, 0.0691], ["Si", 0.1667, 0.5, 0.1107], ["Si", 0.3333, 0.8333, 0.1107], ["Si", 0.1667, 1.0, 0.1107], ["Si", 0.3333, 0.3333, 0.1107], ["Si", 0.5, 0.6667, 0.1107], ["Si", 0.5, 0.1667, 0.1107], ["Si", 0.6667, 0.5, 0.1107], ["Si", 0.8333, 0.8333, 0.1107], ["Si", 0.6667, 1.0, 0.1107], ["Si", 0.8333, 0.3333, 0.1107], ["Si", 0.0, 0.6667, 0.1107], ["Si", 0.0, 0.1667, 0.1107], ["C", 0.1667, 0.6667, 0.1246], ["C", 0.3333, 0.0, 0.1246], ["C", 0.1667, 0.1667, 0.1246], ["C", 0.3333, 0.5, 0.1246], ["C", 0.5, 0.8333, 0.1246], ["C", 0.5, 0.3333, 0.1246], ["C", 0.6667, 0.6667, 0.1246], ["C", 0.8333, 0.0, 0.1246], ["C", 0.6667, 0.1667, 0.1246], ["C", 0.8333, 0.5, 0.1246], ["C", 0.0, 0.8333, 0.1246], ["C", 0.0, 0.3333, 0.1246], ["Si", 0.1667, 0.6667, 0.1661], ["Si", 0.3333, 0.0, 0.1661], ["Si", 0.1667, 0.1667, 0.1661], ["Si", 0.3333, 0.5, 0.1661], ["Si", 0.5, 0.8333, 0.1661], ["Si", 0.5, 0.3333, 0.1661], ["Si", 0.6667, 0.6667, 0.1661], ["Si", 0.8333, 0.0, 0.1661], ["Si", 0.6667, 0.1667, 0.1661], ["Si", 0.8333, 0.5, 0.1661], ["Si", 0.0, 0.8333, 0.1661], ["Si", 0.0, 0.3333, 0.1661], ["C", 1.0, 0.5, 0.1798], ["C", 0.1667, 0.8333, 0.1798], ["C", 0.0, 0.0, 0.1798], ["C", 0.1667, 0.3333, 0.1798], ["C", 0.3333, 0.6667, 0.1798], ["C", 0.3333, 0.1667, 0.1798], ["C", 0.5, 0.5, 0.1798], ["C", 0.6667, 0.8333, 0.1798], ["C", 0.5, 1.0, 0.1798], ["C", 0.6667, 0.3333, 0.1798], ["C", 0.8333, 0.6667, 0.1798], ["C", 0.8333, 0.1667, 0.1798], ["Si", 1.0, 0.5, 0.2214], ["Si", 0.1667, 0.8333, 0.2214], ["Si", 0.0, 0.0, 0.2214], ["Si", 0.1667, 0.3333, 0.2214], ["Si", 0.3333, 0.6667, 0.2214], ["Si", 0.3333, 0.1667, 0.2214], ["Si", 0.5, 0.5, 0.2214], ["Si", 0.6667, 0.8333, 0.2214], ["Si", 0.5, 1.0, 0.2214], ["Si", 0.6667, 0.3333, 0.2214], ["Si", 0.8333, 0.6667, 0.2214], ["Si", 0.8333, 0.1667, 0.2214], ["C", 0.1667, 0.6667, 0.2353], ["C", 0.3333, 0.0, 0.2353], ["C", 0.1667, 0.1667, 0.2353], ["C", 0.3333, 0.5, 0.2353], ["C", 0.5, 0.8333, 0.2353], ["C", 0.5, 0.3333, 0.2353], ["C", 0.6667, 0.6667, 0.2353], ["C", 0.8333, 0.0, 0.2353], ["C", 0.6667, 0.1667, 0.2353], ["C", 0.8333, 0.5, 0.2353], ["C", 0.0, 0.8333, 0.2353], ["C", 0.0, 0.3333, 0.2353], ["H", 0.1667, 0.6667, 0.2588], ["H", 0.3333, 0.0, 0.2588], ["H", 0.1667, 0.1667, 0.2588], ["H", 0.3333, 0.5, 0.2588], ["H", 0.5, 0.8333, 0.2588], ["H", 0.5, 0.3333, 0.2588], ["H", 0.6667, 0.6667, 0.2588], ["H", 0.8333, 0.0, 0.2588], ["H", 0.6667, 0.1667, 0.2588], ["H", 0.8333, 0.5, 0.2588], ["H", 0.0, 0.8333, 0.2588], ["H", 0.0, 0.3333, 0.2588], ["Ti", 0.9031, 0.2989, 0.9298], ["O", 0.838, 0.9609, 0.764], ["O", 0.6744, 0.3429, 0.6363], ["O", 0.1649, 0.2281, 0.6941], ["Ti", 0.216, 0.4294, 0.8855], ["O", 0.5048, 0.5291, 0.6393], ["O", 0.7706, 0.0261, 0.8321], ["O", 0.3071, 0.2222, 0.7977], ["Ge", 0.7486, 0.4884, 0.9398], ["Ge", 0.1838, 0.2281, 0.7315], ["Ti", 0.7431, 0.8529, 0.8398], ["O", 0.1776, 0.0696, 0.7469], ["O", 0.888, 0.0415, 0.6832], ["Ge", 0.3087, 0.0942, 0.7729], ["Ge", 0.8546, 0.6288, 0.721], ["O", 0.4813, 0.218, 0.8737], ["O", 0.433, 0.5486, 0.6986], ["O", 0.8292, 0.1327, 0.908], ["Ti", 0.3246, 0.8333, 0.6649], ["O", 0.5355, 0.1511, 0.8175], ["O", 0.1361, 0.3087, 0.6406], ["O", 0.2774, 0.7034, 0.8041], ["O", 0.6947, 0.7403, 0.8056], ["O", 0.0404, 0.2466, 0.7472], ["Ge", 0.044, 0.5084, 0.706], ["O", 0.1914, 0.5033, 0.7211], ["O", 0.8748, 0.9167, 0.8728], ["O", 0.0202, 0.2366, 0.8624], ["O", 0.384, 0.544, 0.907], ["O", 0.5075, 0.9921, 0.9644], ["O", 0.7465, 0.2341, 0.857], ["O", 0.4589, 0.6603, 0.7551], ["Ge", 0.1281, 0.6819, 0.9408], ["O", 0.836, 0.1915, 0.6394], ["O", 0.5448, 0.8499, 0.9128], ["O", 0.2742, 0.4422, 0.8163], ["O", 0.465, 0.9707, 0.6385], ["O", 0.1873, 0.0774, 0.8477], ["O", 0.3609, 0.3545, 0.743], ["Ge", 0.1287, 0.9161, 0.8267], ["O", 0.6673, 0.5205, 0.7279], ["O", 0.8535, 0.4991, 0.6836], ["Ge", 0.3656, 0.6578, 0.7215], ["Ge", 0.3019, 0.1699, 0.8829], ["O", 0.1323, 0.6654, 0.6821], ["O", 0.1714, 0.3139, 0.9633], ["O", 0.8333, 0.6434, 0.9627], ["Ti", 0.7856, 0.3138, 0.6628], ["O", 0.6527, 0.8285, 0.9648], ["O", 0.3474, 0.2761, 0.9194], ["O", 0.0854, 0.4066, 0.9123], ["Ti", 0.5187, 0.6747, 0.6631], ["O", 0.318, 0.784, 0.7416], ["O", 0.9584, 0.8763, 0.8135], ["Ge", 0.4673, 0.4627, 0.9264], ["O", 0.4308, 0.7727, 0.6894], ["O", 0.1505, 0.8084, 0.6388], ["O", 0.3339, 0.9822, 0.6855], ["Ge", 0.5566, 0.1304, 0.8549], ["O", 0.9872, 0.9803, 0.638], ["Ge", 0.1957, 0.5468, 0.824], ["Ti", 0.8873, 0.2379, 0.8342], ["O", 0.8482, 0.6796, 0.6381], ["O", 0.6819, 0.7429, 0.6862], ["O", 0.6409, 0.5154, 0.9144], ["O", 0.0085, 0.4345, 0.8255], ["O", 0.5649, 0.755, 0.8582], ["O", 0.4816, 0.1307, 0.7608], ["O", 0.674, 0.8313, 0.6383], ["Ge", 0.1488, 0.8201, 0.8911], ["O", 0.5484, 0.9208, 0.7874], ["O", 0.252, 0.5914, 0.8623], ["O", 0.0154, 0.0163, 0.9633], ["O", 0.6241, 0.1848, 0.6814], ["O", 0.9787, 0.5058, 0.6372], ["O", 0.2563, 0.7493, 0.9095], ["Ge", 0.4497, 0.157, 0.6713], ["O", 0.4592, 0.9441, 0.8642], ["O", 0.8932, 0.7373, 0.7543], ["O", 0.9577, 0.5498, 0.7342], ["O", 0.3532, 0.6815, 0.6388], ["Ge", 0.9173, 0.14, 0.7736], ["O", 0.6543, 0.343, 0.9645], ["Ti", 0.4398, 0.7776, 0.8797], ["O", 0.2917, 0.3204, 0.8658], ["Ge", 0.397, 0.7662, 0.7735], ["O", 0.3426, 0.6902, 0.9634], ["O", 0.3083, 0.1442, 0.9657], ["O", 0.8243, 0.4062, 0.9186], ["Ge", 0.1732, 0.1621, 0.9462], ["O", 0.3596, 0.1676, 0.6395], ["Ge", 0.0245, 0.2163, 0.6712], ["Ti", 0.8474, 0.8684, 0.6675], ["O", 0.2364, 0.0005, 0.9017], ["O", 0.1748, 0.8266, 0.9644], ["Ge", 0.9386, 0.0846, 0.8884], ["O", 0.0976, 0.1397, 0.9093], ["O", 0.019, 0.1876, 0.8068], ["O", 0.489, 0.4998, 0.9637], ["O", 0.0281, 0.5175, 0.9622], ["Ge", 0.839, 0.8121, 0.7808], ["Ge", 0.4914, 0.4358, 0.7147], ["Ge", 0.5903, 0.0992, 0.7859], ["O", 0.2391, 0.9393, 0.7964], ["Ge", 0.5097, 0.842, 0.9495], ["O", 0.9385, 0.7624, 0.6908], ["Ge", 0.9802, 0.6559, 0.6597], ["Ti", 0.2061, 0.2535, 0.824], ["O", 0.9614, 0.3336, 0.687], ["O", 0.0082, 0.7017, 0.9152], ["O", 0.4512, 0.2945, 0.6916], ["O", 0.1185, 0.7888, 0.8532], ["O", 0.7881, 0.1958, 0.7851], ["O", 0.8454, 0.2027, 0.9647]]}, "definitions": "The barrier for holes is the channel's valence edge less the insulator's, and that for electrons is the insulator's conduction edge less the channel's. By our own rule, the glass's valence edge passes over one filled level for every 20 anions, which in oxides usually puts it 0.2 to 0.7 eV under the highest, and with nitrogen can put it further. Its conduction edge passes over up to as many empty levels that are spread over fewer than ten atoms.", "run_times": ["r²SCAN and HSE06 on the channel's crystal (8 atoms): 8 s on 16 vCPUs (Intel Xeon).", "melt, quench and vibrations of the glass with PET-MAD, 6 runs (111 atoms): 2,378 to 5,101 s each on 4 vCPUs (AMD EPYC).", "r²SCAN relaxation of the glass in the DFT code, 6 runs (111 atoms): 291 to 815 s each on 16 vCPUs (Intel Xeon).", "levels of the glass in the DFT code, once with HSE06 and twice with dielectric-dependent PBE0, 6 runs (111 atoms): 622 to 1,038 s each on 16 vCPUs (Intel Xeon).", "melt and quench of the insulator on the channel with PET-MAD, 10 runs (282 atoms): 1,176 to 2,653 s each on 16 vCPUs (AMD EPYC).", "r²SCAN relaxation of the stack in the DFT code, 10 runs (378 atoms): 269 to 548 s each on 16 vCPUs (Intel Xeon)."]}